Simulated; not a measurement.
{"title": "HF breaking the Si–Ge back bond of (*Ge)(*Si)SiF₂, on Si(100)-(2×1), with one F on each dimer atom (after 1 F₂)", "sort": "cleavage of a back bond", "process": "chemical etching, by neutral molecules or atoms in a vacuum, with no ions, light or solvent", "equation": "(*Ge)(*Si)SiF₂ + HF(g) → (*Si)SiF₃ + *GeH", "notation": "A star marks an atom that is bound to the rest of the solid, a dot a dangling bond, and (g) one molecule or atom in the gas.", "surface": "Si(100)-(2×1), with one F on each dimer atom. Ge took the place of one of the Si atoms that bind the reacting atom to the solid. The surface had already been through (*Ge)(*Si)(*SiF)SiF + F₂(g) → (*Ge)(*Si)SiF₂ + *SiF₂. Each earlier step gave the lowest such product that a search found, whatever its barrier.", "molecules": ["HF, hydrogen fluoride"], "series": [{"series": "A molecule breaks one of a surface atom's bonds (the proton's relay: none; the surface: Si(100)-(2×1), with one F on each dimer atom; the site: 1; the bond: to *Ge (a back bond); the atom's end groups: F₂; the atom's bonds to the solid: 2; the earlier steps: 1 × F₂; the atom's replaced neighbours: 1 Ge)", "what_changes": "the etchant", "here": "HF"}, {"series": "A molecule breaks one of a surface atom's bonds (the etchant: HF; the proton's relay: none; the surface: Si(100)-(2×1), with one F on each dimer atom; the site: 1; the atom's end groups: F₂; the atom's bonds to the solid: 2; the earlier steps: 1 × F₂; the atom's replaced neighbours: 1 Ge; the kind of bond: one to the solid)", "what_changes": "the bond", "here": "to *Ge (a back bond)"}, {"series": "A molecule breaks one of a surface atom's bonds (the etchant: HF; the proton's relay: none; the surface: Si(100)-(2×1), with one F on each dimer atom; the site: 1; the atom's end groups: F₂; the atom's bonds to the solid: 2; the earlier steps: 1 × F₂; the kind of bond: one to the solid)", "what_changes": "the atom's replaced neighbours, and where an atom has unlike bonds the one that breaks", "here": "1 Ge, bond to *Ge (a back bond)"}, {"series": "A molecule breaks one of a surface atom's bonds (the etchant: HF; the proton's relay: none; the surface: Si(100)-(2×1), with one F on each dimer atom; the site: 1; the atom's end groups at first: F; the atom's replaced neighbours: 1 Ge; the kind of bond: one to the solid; the earlier steps' gas: F₂)", "what_changes": "the number of earlier steps on that atom, and where an atom has unlike bonds the one that breaks", "here": "1, (*Ge)(*Si)SiF₂, bond to *Ge (a back bond)"}, {"series": "A molecule breaks one of a surface atom's bonds (the etchant: HX; the proton's relay: none; the surface: Si(100)-(2×1), with one X on each dimer atom; the site: 1; the bond: to *Ge (a back bond); the atom's end groups: X₂; the atom's bonds to the solid: 2; the earlier steps: 1 × X₂; the atom's replaced neighbours: 1 Ge)", "what_changes": "the halogen X", "here": "F"}], "method": {"slab": "The slab was cut from the bulk crystal, with 7 atomic layers and an H-capped back. The lowest 2 layers and their H are held. For this record DFT relaxed all but the 32 held atoms of the slab's 82 (GeSi₅₅H₁₆F₁₀), in a periodic cell of 10.87 by 10.87 Å at 90° (1.18 nm²) that is 25 Å high.", "dft": "Plane-wave PAW DFT, with a cutoff of 570 eV (around which the plane waves fade out), a 2×2 mesh of k-points shifted from Γ by 0.5 and 0.5 of a step, Gaussian smearing of 0.01 eV and a dipole correction. Each gas is one molecule in a box, at the same cutoff. Structures were converged on r²SCAN+rVV10's own forces, to 0.03 eV/Å unless a doubt says otherwise, by our optimiser, in which a learned potential only chooses the next point. Each energy is then a single point with a search for lower electronic states, magnetic ones included. The values in HSE06-D3(BJ), rev-vdW-DF2, RPBE and ωB97M-V are such single points on r²SCAN+rVV10's structures, and not those methods' own minima or saddles. RPBE has no dispersion term, so can put a state that dispersion binds, as it does a large adsorbed molecule, far too high.", "search": "Paths were searched with the potential PET-MAD (PET-MAD-S 1.6, learned from r²SCAN without spin), with D3(BJ) added. From 1 choice of reacting atoms it relaxed 98 poses with the bonds half made, tried to climb from 4 of them to saddles, and drove the bonds from 10 other starts, and found 14 paths, repeats included. 2 of the lowest paths were then tried in DFT. The record gives one that runs downhill from the gas if there is one, and otherwise the lowest, preferring those without side reactions. Each saddle has a negative curvature in DFT, and was followed down on both sides. A lower path, or another reaction altogether, may exist. Any barrier between the gas and the path's start wasn't searched for in DFT. Beside those counts, a second search from 23 new starts, with another learned potential, offered DFT one further path. The lowest product was also sought by a second search, from new starts.", "clusters": "A value “on a cluster” is the slab's in ωB97M-V, plus the named method's less ωB97M-V's on H13F3GeSi5, which is cut from each structure around the reacting atoms, with H on its 12 cut bonds. A gas is its own cluster. Those runs are the DFT code's, all-electron and scalar-relativistic, with the functionals in x2c-TZVPPall with added diffuse functions, and with no counterpoise correction. CCSD(T) is on restricted Hartree–Fock orbitals, with a frozen core and frozen natural orbitals, in x2c-TZVPPall, and MP2 adds the step to x2c-QZVPPall with diffuse functions, without extrapolating. Whatever the cluster leaves out, such as most of a molecule's binding by dispersion, stays the hybrid's. As a test of the cut, the change from r²SCAN+rVV10 to ωB97M-V in the barrier differs by 0.02 eV between cluster and slab, or 1% of that value.", "zero_point_terms": "They are harmonic, from the vibrations of 10 atoms at and around the reacting bonds, with all the others held.", "warnings": "The optimiser's points go through the program's interface for dynamics, which can warn of a trajectory's energy whenever the search jumps to an unrelated structure. A real change of electronic state at a given structure shows against its single point, and is then listed as a doubt."}, "known_errors": ["Where 17 saddles from the same search were set against experiments, mostly for small molecules on silicon and metals, r²SCAN+rVV10's energy from the gas was off by 0.38 eV on average (70% of their mean size), and too low in 16. Against seven measured activation energies of eliminations from silanes, halodisilanes and germanes in the gas, r²SCAN+rVV10 with zero-point terms was off by 0.18 eV on average (8%), and missed our mark on the changes between like reactions (0.28 eV off, or about 100% of their mean size). On those molecules ωB97M-V (7%) and CCSD(T) (5%) met our marks. The highest step of one atom's removal didn't predict the measured activation energies of eight whole etches of Si and SiO₂, and missed our mark. Three of those, all by halogens or their atoms, had a stage for which no path to a stable product was found, and the other five were off by 0.8 eV on average (about 80%).", "In a random 44 steps with a whole barrier, a harder search from another seed moved that by a mean 0.04 eV (3%), and lowered no highest saddle by over 0.05 eV, but in two it found only a barrier 0.3 or 0.5 eV (5 or 48%) higher. Of eight with a partial or stray path, it lowered one by 1.05 eV (75% of those barriers' mean). Of 11 with no barrier, it gave a saddle in one. ", "Energies are electronic ones, extrapolated to no smearing, with no zero-point, thermal or entropy terms and no spin–orbit coupling. They hold for this slab and coverage, and the slab's size wasn't varied for this case.", "A surface that earlier steps prepared may not be in its lowest form. "], "reacting_bonds": {"mechanism_searched": "The reacting Si atom gains F, and the Ge atom from which it parts gains H.", "site_and_mechanism": "directly", "bonds_to_form": ["Si49–F83", "Ge48–H84"], "bonds_to_break": ["F83–H84", "Si49–Ge48"]}, "outcome": "One saddle was found on the path.", "values": [{"quantity": "barrier", "definition": "The energy of the saddle less that of the path's start.", "eV": {"r²SCAN+rVV10": 1.32, "CCSD(T) on a cluster": 1.66, "HSE06-D3(BJ)": 1.47, "rev-vdW-DF2": 1.3, "RPBE": 1.33, "ωB97M-V": 1.56}, "agreement": "The slab's 4 methods with dispersion span 0.26 eV, or 20% of r²SCAN+rVV10's value.", "zero_point_term_to_add_eV": {"r²SCAN+rVV10": -0.11}}, {"quantity": "saddle's energy from the gas", "definition": "The energy of the saddle less that of the reactants apart. It's negative where the saddle lies below the gas's level.", "eV": {"r²SCAN+rVV10": 0.95, "CCSD(T) on a cluster": 1.35, "HSE06-D3(BJ)": 1.21, "rev-vdW-DF2": 1.02, "RPBE": 1.39, "ωB97M-V": 1.21}, "agreement": "The slab's 4 methods with dispersion agree on the sign, and span 0.26 eV, or 27% of r²SCAN+rVV10's value. RPBE, without dispersion, has the same sign as r²SCAN+rVV10.", "zero_point_term_to_add_eV": {"r²SCAN+rVV10": -0.05}}, {"quantity": "reverse barrier", "definition": "The energy of the saddle less that of the path's end.", "eV": {"r²SCAN+rVV10": 2.13, "CCSD(T) on a cluster": 2.47, "HSE06-D3(BJ)": 2.13, "rev-vdW-DF2": 1.99, "RPBE": 1.99, "ωB97M-V": 2.37}, "agreement": "The slab's 4 methods with dispersion span 0.38 eV, or 18% of r²SCAN+rVV10's value.", "zero_point_term_to_add_eV": {"r²SCAN+rVV10": -0.07}}, {"quantity": "largest rise", "definition": "Each method's own largest rise from one state to a later one, between the reactants and the products, among the states that it calculated. In r²SCAN+rVV10 it's from the path's start to the saddle.", "eV": {"r²SCAN+rVV10": 1.32, "CCSD(T) on a cluster": 1.66, "HSE06-D3(BJ)": 1.47, "rev-vdW-DF2": 1.3, "RPBE": 1.39, "ωB97M-V": 1.56}, "agreement": "The slab's 4 methods with dispersion span 0.26 eV, or 20% of r²SCAN+rVV10's value.", "zero_point_term_to_add_eV": {"r²SCAN+rVV10": -0.11}}, {"quantity": "adsorption energy", "definition": "The energy of the path's start less that of the reactants apart. It's negative where the gas binds, before it reacts. Only places near the reacting sites were searched.", "eV": {"r²SCAN+rVV10": -0.37, "CCSD(T) on a cluster": -0.31, "HSE06-D3(BJ)": -0.26, "rev-vdW-DF2": -0.28, "RPBE": 0.06, "ωB97M-V": -0.35}, "agreement": "The slab's 4 methods with dispersion agree on the sign, and span 0.11 eV, or 30% of r²SCAN+rVV10's value. RPBE, without dispersion, has the opposite sign to r²SCAN+rVV10.", "zero_point_term_to_add_eV": {"r²SCAN+rVV10": 0.06}}, {"quantity": "reaction energy", "definition": "The energy of the path's end less that of the reactants apart. It's negative where the step releases energy. The product is the minimum in which this path ends, and may not be the lowest.", "eV": {"r²SCAN+rVV10": -1.18, "CCSD(T) on a cluster": -1.12, "HSE06-D3(BJ)": -0.92, "rev-vdW-DF2": -0.98, "RPBE": -0.6, "ωB97M-V": -1.16}, "agreement": "The slab's 4 methods with dispersion agree on the sign, and span 0.26 eV, or 22% of r²SCAN+rVV10's value. RPBE, without dispersion, has the same sign as r²SCAN+rVV10.", "zero_point_term_to_add_eV": {"r²SCAN+rVV10": 0.03}}], "rate_constants": {"about": "log₁₀ of rates in s⁻¹ over one saddle at one site, by harmonic transition-state theory. Each takes its method's energies, and r²SCAN+rVV10's quantum vibrations of the atoms that the zero-point terms cover, with those under 50 cm⁻¹ raised to that. The spread is that of the methods with dispersion. It isn't the whole error, since tunnelling, other paths, anharmonic motion and the other atoms' entropy are left out. None is given where a barrier is too low for the theory, or from a molecule that the method binds by under 3kT. They haven't been checked against measurements, and aren't rates of growth or etching.", "tables": [{"of": "From the gas over the saddle. It's for a free site and an ideal gas at 1 Torr, and holds while adsorbed molecules mostly desorb again. None is given where they would mostly fill the site.", "rates": [{"celsius": 25, "log10_per_second": {"r²SCAN+rVV10": -12.3, "CCSD(T) on a cluster": -19.0, "HSE06-D3(BJ)": -16.7, "rev-vdW-DF2": -13.4, "RPBE": -19.8, "ωB97M-V": -16.7}, "spread_in_decades": 6.7}, {"celsius": 250, "log10_per_second": {"r²SCAN+rVV10": -5.9, "CCSD(T) on a cluster": -9.7, "HSE06-D3(BJ)": -8.4, "rev-vdW-DF2": -6.5, "RPBE": -10.2, "ωB97M-V": -8.4}, "spread_in_decades": 3.8}, {"celsius": 600, "log10_per_second": {"r²SCAN+rVV10": -2.4, "CCSD(T) on a cluster": -4.7, "HSE06-D3(BJ)": -3.9, "rev-vdW-DF2": -2.8, "RPBE": -4.9, "ωB97M-V": -3.9}, "spread_in_decades": 2.3}]}, {"of": "From the path's start over the saddle. The molecule can desorb instead, so this doesn't rank gases by how readily they react.", "rates": [{"celsius": 25, "log10_per_second": {"r²SCAN+rVV10": -8.3, "CCSD(T) on a cluster": -13.9, "HSE06-D3(BJ)": -10.8, "rev-vdW-DF2": -7.9, "RPBE": null, "ωB97M-V": -12.3}, "spread_in_decades": 6.0}, {"celsius": 250, "log10_per_second": {"r²SCAN+rVV10": 0.4, "CCSD(T) on a cluster": -2.8, "HSE06-D3(BJ)": -1.0, "rev-vdW-DF2": 0.7, "RPBE": null, "ωB97M-V": -1.9}, "spread_in_decades": 3.5}, {"celsius": 600, "log10_per_second": {"r²SCAN+rVV10": 5.1, "CCSD(T) on a cluster": 3.1, "HSE06-D3(BJ)": null, "rev-vdW-DF2": null, "RPBE": null, "ωB97M-V": 3.7}}]}, {"of": "Backwards from the path's end over the saddle.", "rates": [{"celsius": 25, "log10_per_second": {"r²SCAN+rVV10": -22.3, "CCSD(T) on a cluster": -28.1, "HSE06-D3(BJ)": -22.4, "rev-vdW-DF2": -20.0, "RPBE": -20.0, "ωB97M-V": -26.4}, "spread_in_decades": 8.1}, {"celsius": 250, "log10_per_second": {"r²SCAN+rVV10": -7.2, "CCSD(T) on a cluster": -10.5, "HSE06-D3(BJ)": -7.3, "rev-vdW-DF2": -5.9, "RPBE": -5.9, "ωB97M-V": -9.5}, "spread_in_decades": 4.6}, {"celsius": 600, "log10_per_second": {"r²SCAN+rVV10": 0.9, "CCSD(T) on a cluster": -1.1, "HSE06-D3(BJ)": 0.8, "rev-vdW-DF2": 1.6, "RPBE": 1.6, "ωB97M-V": -0.5}, "spread_in_decades": 2.7}]}]}, "notes": ["A separate search over sites and conformers found no product of this equation alone that lies more than 0.05 eV below this path's."], "states": {"about": "All of these are r²SCAN+rVV10's, unless a key names another method. An atom's number is its place in the cell, and a bonded neighbour is any atom within about 1.3 times the sum of the covalent radii, which at a saddle can be a mere contact. Energies count from the surface before the step, with any arriving gas far away. An imaginary wavenumber is from DFT's curvature along a direction that the optimiser's model gave, so its size is a lower limit. Stiff vibrations are the harmonic ones above 1300 cm⁻¹, of the atoms around the reacting bonds alone. Bader's charges are left out where their basins were doubtful, and on a slab with covalent bonds between like atoms, where their signs can mislead. Löwdin's are on another scale, and are too positive by the electrons that their orbitals miss, as their mean shows. A slab's gap and edges are those of the whole thin slab at its k-points, surface states and underside included, so they aren't the material's own. Those points omit Γ, so they can overstate even the slab's gap, and serve only to compare states. Where a molecule has no bound empty level, its LUMO is a state of its box. The dipole is the whole cell's, and is positive where its positive end is on top.", "in_order": [{"state": "the surface before the step", "is": "a minimum", "lengths_Å": {"Si49–Ge48": 2.38}, "bonded_neighbours_Å": {"Ge48": "Si49 2.38, Si56 2.39, Si36 2.39, Si33 2.41", "Si49": "F81 1.58, F73 1.60, Si41 2.34, Ge48 2.38"}, "loewdin_charges_e": {"Ge48": -0.21, "Si49": 1.28, "mean of all atoms": 0.04}, "gap_eV": {"r²SCAN+rVV10": 1.45, "HSE06-D3(BJ)": 1.9}, "band_edges_from_the_vacuum_eV": {"r²SCAN+rVV10": {"highest_filled": -6.7, "lowest_empty": -5.25}, "HSE06-D3(BJ)": {"highest_filled": -7.08, "lowest_empty": -5.18}}, "dipole_e_Å": -1.01}, {"state": "the arriving gas", "is": "a molecule of HF", "lengths_Å": {"F83–H84": 0.92}, "stiff_vibrations_per_cm": [4095], "bonded_neighbours_Å": {"F83": "H84 0.92", "H84": "F83 0.92"}, "loewdin_charges_e": {"F83": -0.46, "H84": 0.53, "mean of all atoms": 0.04}, "homo_lumo_gap_eV": {"r²SCAN+rVV10": 9.73, "HSE06-D3(BJ)": 10.74}}, {"state": "the path's start", "is": "a minimum", "energy_eV": -0.37, "lengths_Å": {"Si49–F83": 3.1, "Ge48–H84": 3.38, "F83–H84": 0.93, "Si49–Ge48": 2.38}, "stiff_vibrations_per_cm": [3873], "bonded_neighbours_Å": {"Ge48": "Si49 2.38, Si56 2.39, Si36 2.40, Si33 2.41", "Si49": "F81 1.58, F73 1.60, Si41 2.34, Ge48 2.38", "F83": "H84 0.93", "H84": "F83 0.93"}, "loewdin_charges_e": {"Ge48": -0.19, "Si49": 1.28, "F83": -0.45, "H84": 0.51, "mean of all atoms": 0.04}, "gap_eV": {"r²SCAN+rVV10": 1.45, "HSE06-D3(BJ)": 1.9}, "dipole_e_Å": -0.88}, {"state": "the saddle", "is": "a saddle", "energy_eV": 0.95, "lengths_Å": {"Si49–F83": 1.81, "Ge48–H84": 1.89, "F83–H84": 1.09, "Si49–Ge48": 2.87}, "angles_deg": {"H84–F83–Si49": 88, "Ge48–Si49–F83": 73, "F83–H84–Ge48": 153, "Si49–Ge48–H84": 46}, "imaginary_wavenumber_per_cm": 563, "stiff_vibrations_per_cm": [1592], "bonded_neighbours_Å": {"Ge48": "H84 1.89, Si36 2.39, Si33 2.40, Si56 2.42, Si49 2.87", "Si49": "F81 1.59, F73 1.59, F83 1.81, Si41 2.37, Ge48 2.87", "F83": "H84 1.09, Si49 1.81", "H84": "F83 1.09, Ge48 1.89"}, "loewdin_charges_e": {"Ge48": -0.31, "Si49": 1.48, "F83": -0.34, "H84": 0.35, "mean of all atoms": 0.04}, "gap_eV": {"r²SCAN+rVV10": 1.24, "HSE06-D3(BJ)": 1.66}, "dipole_e_Å": -0.97}, {"state": "the path's end", "is": "a minimum", "energy_eV": -1.18, "lengths_Å": {"Si49–F83": 1.59, "Ge48–H84": 1.53, "F83–H84": 2.39, "Si49–Ge48": 3.75}, "stiff_vibrations_per_cm": [2061], "bonded_neighbours_Å": {"Ge48": "H84 1.53, Si56 2.37, Si36 2.37, Si33 2.39", "Si49": "F81 1.57, F73 1.58, F83 1.59, Si41 2.34", "F83": "Si49 1.59", "H84": "Ge48 1.53"}, "loewdin_charges_e": {"Ge48": 0.0, "Si49": 1.69, "F83": -0.47, "H84": -0.05, "mean of all atoms": 0.04}, "gap_eV": {"r²SCAN+rVV10": 1.56, "HSE06-D3(BJ)": 2.02}, "dipole_e_Å": -1.03}]}, "structures": {"about": "Positions in Å of the reacting groups and the atoms that hold them, with the vacuum along +z. The minima and saddles are r²SCAN+rVV10's. The slab is periodic in its plane, so two bonded atoms may be printed a cell apart.", "the path's start": "Si33 -0.04 5.44 12.45; Si36 2.75 2.75 12.30; Si41 4.16 6.78 13.71; Ge48 1.38 4.03 13.79; Si49 2.58 5.66 15.04; Si56 0.49 2.15 14.95; F73 1.57 6.86 15.34; F81 3.05 5.18 16.47; F83 -0.20 5.11 16.29; H84 -0.27 4.29 16.73", "the saddle": "Si33 -0.02 5.44 12.46; Si36 2.76 2.74 12.31; Si41 4.16 6.78 13.75; Ge48 1.45 4.08 13.79; Si49 2.86 5.88 15.53; Si56 0.47 2.16 14.88; F73 1.62 6.88 15.62; F81 3.84 6.23 16.73; F83 2.10 4.62 16.57; H84 1.69 4.17 15.66", "the path's end": "Si33 0.01 5.46 12.45; Si36 2.73 2.66 12.22; Si41 4.16 6.88 13.79; Ge48 1.40 3.96 13.68; Si49 2.87 6.72 15.74; Si56 0.50 2.19 14.97; F73 2.85 8.23 16.21; F81 3.42 5.84 16.91; F83 1.33 6.37 15.56; H84 2.54 4.63 14.46"}, "run_times": ["r²SCAN+rVV10 relaxation, with the learned potential PET-MAD choosing the steps, 8 runs (80 to 84 atoms): 46 to 104 s each on 16 vCPUs (AMD EPYC, Intel Xeon).", "r²SCAN+rVV10 single point, with a search for lower electronic states, 11 runs (80 to 84 atoms): 62 to 101 s each on 16 vCPUs (AMD EPYC, Intel Xeon).", "search for the lowest product with the learned potential PET-MAD and D3(BJ), 2 runs (82 to 84 atoms): 278 to 311 s each on 16 vCPUs (AMD EPYC).", "r²SCAN+rVV10 relaxation of a molecule in the DFT code, with the learned potential PET-MAD choosing the steps, 2 runs (2 atoms): 11 to 16 s each on 8 vCPUs (AMD EPYC).", "r²SCAN+rVV10 single point of a molecule in the DFT code, with a search for lower electronic states, 2 runs (2 atoms): 17 to 18 s each on 8 vCPUs (AMD EPYC).", "relaxations with the learned potential PET-MAD and D3(BJ) (82 atoms): 212 s on 8 vCPUs (AMD EPYC).", "search for the step's paths with the learned potential PET-MAD and D3(BJ) (84 atoms): 661 s on 16 vCPUs (AMD EPYC).", "starts for a second search with the learned potential PET-MAD and D3(BJ) (84 atoms): 236 s on 8 vCPUs (AMD EPYC).", "searches for saddles and their ends with a learned potential, and not DFT (84 atoms): 32 s on one shared H100.", "single points on a second search's paths with the learned potential PET-MAD and D3(BJ) (84 atoms): 33 s on 4 vCPUs (AMD EPYC).", "r²SCAN+rVV10 search for saddles and their ends in the DFT code, with the learned potential PET-MAD choosing the steps (84 atoms): 405 s on 16 vCPUs (AMD EPYC).", "first guesses at the step's saddles with the learned potential PET-MAD and D3(BJ) (84 atoms): 248 s on 16 vCPUs (AMD EPYC).", "relaxations with a learned potential, and not DFT (84 atoms): 51 s on one shared H100.", "checks of the proposed structures with the learned potential PET-MAD and D3(BJ) (84 atoms): 12 s on 8 vCPUs (Intel Xeon).", "rev-vdW-DF2 single point of a molecule in the DFT code, with a search for lower electronic states (2 atoms): 9 s on 8 vCPUs (AMD EPYC).", "RPBE single point of a molecule in the DFT code, with a search for lower electronic states (2 atoms): 6 s on 8 vCPUs (AMD EPYC).", "HSE06-D3(BJ) single point of a molecule in the DFT code, with a search for lower electronic states (2 atoms): 12 s on 8 vCPUs (AMD EPYC).", "ωB97M-V single point of a molecule in the DFT code, with a search for lower electronic states (2 atoms): 30 s on 8 vCPUs (AMD EPYC).", "rev-vdW-DF2 single point, with a search for lower electronic states (82 atoms): 44 s on 16 vCPUs (AMD EPYC).", "RPBE single point, with a search for lower electronic states (82 atoms): 44 s on 16 vCPUs (AMD EPYC).", "HSE06-D3(BJ) single point, with a search for lower electronic states (82 atoms): 16 s on one H200.", "ωB97M-V single point, with a search for lower electronic states (82 atoms): 35 s on one H200.", "rev-vdW-DF2 single points on 3 structures in the DFT code, with a search for lower electronic states (84 atoms): 206 s on 16 vCPUs (Intel Xeon).", "RPBE single points on 3 structures in the DFT code, with a search for lower electronic states (84 atoms): 95 s on 16 vCPUs (AMD EPYC).", "HSE06-D3(BJ) single points on 3 structures in the DFT code, with a search for lower electronic states (84 atoms): 49 s on one H200.", "ωB97M-V single points on 3 structures in the DFT code, with a search for lower electronic states (84 atoms): 118 s on one H200.", "r²SCAN+rVV10 force constants by finite differences in the DFT code, 4 runs (82 to 84 atoms): 455 to 621 s each on 16 vCPUs (AMD EPYC, Intel Xeon).", "r²SCAN+rVV10 force constants by finite differences in the DFT code (2 atoms): 25 s on 8 vCPUs (AMD EPYC).", "single points of a molecule or a capped cluster in HSE06-D3(BJ), ωB97M-V, r²SCAN+rVV10, in a triple-zeta basis, in the DFT code, 5 runs (2 to 22 atoms): 3 to 53 s each on 8 vCPUs (AMD EPYC).", "CCSD(T) of a molecule or a capped cluster in a triple-zeta basis, with MP2 in a quadruple-zeta one, in the DFT code (20 atoms): 218 s on 16 vCPUs (AMD EPYC).", "CCSD(T) of a molecule or a capped cluster in a triple-zeta basis, with MP2 in a quadruple-zeta one, in the DFT code (2 atoms): 4 s on 8 vCPUs (AMD EPYC).", "CCSD(T) of a molecule or a capped cluster in a triple-zeta basis, with MP2 in a quadruple-zeta one, in the DFT code, 3 runs (22 atoms): 57 to 90 s each on 32 vCPUs (AMD EPYC, Intel Xeon)."]}